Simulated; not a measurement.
{"formula": "Zr2IrGa8", "space_group": "P4/mmm", "property": "optical response and colour of a metal", "method": {"name": "r²SCAN", "program": "dft", "known_error": "In our tests on 21 metals, its reflectance near 633 nm missed the measured one by 4 percentage points in the median, but by 19 to 28 in copper, TiN and AuAl₂, and in an earlier test by 38 in VN."}, "notes": ["The spectrum is that of independent particles, without local fields or spin–orbit coupling. The free electrons' damping isn't calculated, but taken as 0.1 eV. The transitions between bands are smeared by 0.1 eV, and their lifetimes, which would smooth peaks and dips, are left out.", "A reflectance is a flat surface's at normal incidence, and the colour is that of its mirror reflection in daylight. They and ε are means over polarisations. The film is free-standing and has that mean ε, and the sunlight is AM1.5G. The sphere is far smaller than the wavelength, and a value for a range is a mean over photon energy.", "The lowest plasmon is taken as the first energy at which ε₁ rises through zero with an ε₂ under 2, or under 5 if that zero is sharp. The strongest peak of energy loss can lie far higher. Over 8 eV ε₁ often grazes zero, so the plasmon can be many eV wide, and another zero could have counted. Its energy hasn't been tested against measurement."], "structure": {"cell": {"a": 4.189, "c": 10.702}, "sites": [["Zr", "2g", 0, 0, 0.3139], ["Ir", "1a", 0, 0, 0], ["Ga", "2e", 0, 0.5, 0.5], ["Ga", "2h", 0.5, 0.5, 0.3113], ["Ga", "4i", 0, 0.5, 0.1286]], "relaxed_in": "r²SCAN", "starting_structure": "a calculated one, made by putting other elements into a structure from the Materials Project or the Crystallography Open Database and relaxing it with the learned potential PET-OMat"}, "values": {"unscreened_plasma_energy_of_free_electrons_eV": 5.35, "least_unscreened_plasma_energy_over_polarisations_eV": 3.94, "polarisation_of_plasmon_and_onset": "across c", "lowest_plasmon_eV": 15.37, "interband_onset_eV": null, "reflectance_percent": {"450 nm": 51, "550 nm": 55, "633 nm": 55, "650 nm": 55}, "permittivity_at_633_nm": {"ε1": -1.2, "ε2": 20}, "interband_ε2": {"0.5 eV": 59, "0.75 eV": 47, "1 eV": 39, "1.25 eV": 35, "1.5 eV": 24, "2 eV": 20, "3 eV": 17, "5 eV": 12}, "plasmonic_quality_−ε1/ε2_at_633_nm": 0.06, "colour_CIELAB": {"L*": 79, "a*": -1, "b*": 4, "C*": 4}, "sunlight_absorbed_by_an_opaque_piece_percent": 37, "daylight_through_a_10_nm_film_percent": 23, "width_of_hyperbolic_range_eV": 0.0, "absorption_of_a_small_sphere_in_water_um2_per_um3": {"400 to 700 nm": 15, "700 to 1350 nm": 4.6}, "mean_interband_ε2_from_800_to_2500_nm": 40}, "ground_state": {"method": "r²SCAN", "program": "dft", "energy_above_hull_meV_per_atom": 17, "magnetic_order": "none"}, "notes_on_the_results": {"notes": ["The free electrons' plasma energy is 5.35 eV (5.9 across c and 3.9 along c). The plasmon is given for light polarised across c, where the crystal conducts best. That polarisation's ε₁ first rises through zero at 2.88 eV, but with an ε₂ of 14 that is too damped to count as a plasmon. The lowest zero that is sharp, or has little loss, is the plasmon at 15.37 eV.", "For light polarised across c, the ε₂ of the transitions between bands is already over 1 at 0.3 eV, the lowest energy that is looked at, so no onset is given. A clear window, in which it stays under 1 just above the plasmon, is looked for only where the plasmon lies under 5 eV.", "At 633 nm, by axis, ε is −2.4 + 17i across c and 1.0 + 27i along c. Depending on the polarisation, it reflects 54% across c and 58% along c, a contrast of 4 points.", "The absorption of a small sphere of it in water has no strong, clear peak between 0.5 and 5 eV, but rises to 43 μm² per μm³ by 5 eV. The sphere's plasmon needs ε₁ near −3.5 and a small ε₂.", "From 2.89 eV to 3.61 eV, ε₁ is negative for one polarisation and positive for another, and that is the widest of several such stretches. But to count as hyperbolic it has to be larger in size than ε₂ in both, and no such range is 0.05 eV wide. Within that stretch it comes nearest at 3.44 eV, where ε is 1.2 + 15i across c and −7.6 + 17i along c."]}, "run_times": {"this_property": ["r²SCAN single point with independent-particle optics (11 atoms, 324 k-points, 162-point k-mesh for the optics, 145 bands, k·p interpolation between the k-points): 81 s on 4 vCPUs (AMD EPYC)."]}}